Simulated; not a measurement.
{"formula": "GdF3", "space_group": "Pnma", "property": "lattice thermal conductivity", "of": {"temperature_K": 600}, "method": {"name": "the phonons' Boltzmann equation with three-phonon, four-phonon and isotope scattering but none by spins, and wave-like tunnelling between branches, on forces from r²SCAN", "program": "The DFT code, phono3py 4.13 and FourPhonon 1.3, with our own scripts for the force constants", "known_error": "In our test of r²SCAN near 300 K on 7 crystals with such strongly damped phonons, it was typically a factor of 1.4 from the measured value, and mostly too low. None of those was a metal or a magnet, or held hydrogen."}, "notes": ["The conductivity is a mean over directions, for the perfect lattice as it is at 0 K, whether or not that survives to this temperature.", "The force constants were fitted to the forces in 86 randomly displaced supercells, with Born charges found by perturbation theory with PBEsol, on the crystal as relaxed in that.", "The forces are those of the ferromagnetic state that was calculated, at 0 K. Heat that the spins carry is left out, and so is their scattering of phonons. That scattering would lower the lattice's part, above all where the spins are disordered. In our test at 300 K, MnF₂, MnO and MnTe, and NiO and Fe₂O₃ with a U, came out at 0.7 to 1.4 times their measured conductivities, but Cr₂O₃ at 3.4 times.", "The strongest bonds set the cubic forces' share, which says little of a loosely held atom.", "The carriers' medians are weighted by the heat that each mode carries, and that of the free path needn't be the product of the other two. These medians follow whichever modes still carry the heat, so more scattering can raise them.", "Branches are counted from the lowest at each wavevector.", "The phonons' mesh has 441 wavevectors, and a listed mode's share of the heat is that of all its equivalent wavevectors together. The modes nearest Γ also stand for the longer waves that the mesh misses, so their shares, and those of the lowest frequencies, depend on the mesh.", "Tunnelling between branches is in the conductivity, and is left out of the shares of the heat and of the medians.", "An element's sites are numbered in the order in which the structure lists them.", "The heat capacity and the diffusivity too are the vibrations' alone.", "Wavevectors q are in the reciprocal axes of the conventional cell.", "The remaining notes are on the crystal's structure and ground state.", "The gap of a halide in r²SCAN is typically 25 to 35% too narrow, by our tests.", "r²SCAN can choose the wrong magnetic order, or give one to a crystal that really has none."], "caution": "Some of these results are doubtful; see the notes after them.", "values": {"conductivity_W_per_m_K": 2.2, "conductivity_by_axis_W_per_m_K": {"a": 2.4, "b": 2.4, "c": 1.8}, "isotopically_pure_conductivity_W_per_m_K": 2.2, "conductivity_in_100_nm_grains_W_per_m_K": 1.9, "conductivity_by_axis_within_one_100_nm_grain_W_per_m_K": {"a": 2.1, "b": 2.1, "c": 1.6}, "frequency_below_which_heat_is_carried_in_100_nm_grains_cm-1": {"50%": 69, "90%": 206}, "percent_of_heat_by_the_lowest_three_branches_in_100_nm_grains": 60, "lattice_thermal_diffusivity_mm2_per_s": 0.69, "isochoric_heat_capacity_MJ_per_m3_K": 3.18, "heat_carriers": {"median_free_path_nm": 8.3, "median_speed_km_per_s": 2.6, "median_lifetime_ps": 2.9, "percent_of_heat_capacity_that_carries_half_the_heat": 0.96}, "frequency_below_which_heat_is_carried_cm-1": {"50%": 62, "90%": 193}, "percent_of_heat_by_frequency_cm-1": {"0 to 50": 38, "50 to 100": 34, "100 to 150": 12, "150 to 200": 7, "200 to 250": 3, "250 to 300": 2, "over 300": 4}, "percent_of_heat_by_branch": {"1": 23, "2": 23, "3": 20, "4": 4, "5": 3, "6": 2, "7 to 48": 24}, "modes_that_carry_the_most_heat": [{"branch": 3, "at": "q = (0, 1/7, 0)", "equivalent_wavevectors": 2, "frequency_cm-1": 39, "speed_km_per_s": 5.6, "lifetime_ps": 10, "percent_of_heat": 2.9}, {"branch": 3, "at": "q = (1/7, 0, 0)", "equivalent_wavevectors": 2, "frequency_cm-1": 39, "speed_km_per_s": 5.3, "lifetime_ps": 10, "percent_of_heat": 2.9}, {"branch": 3, "at": "q = (1/7, 1/7, 0)", "equivalent_wavevectors": 4, "frequency_cm-1": 54, "speed_km_per_s": 5.2, "lifetime_ps": 6.0, "percent_of_heat": 2.8}, {"branch": 2, "at": "q = (0, 1/7, 0)", "equivalent_wavevectors": 2, "frequency_cm-1": 19, "speed_km_per_s": 2.8, "lifetime_ps": 35, "percent_of_heat": 2.4}, {"branch": 1, "at": "q = (1/7, 0, 0)", "equivalent_wavevectors": 2, "frequency_cm-1": 20, "speed_km_per_s": 2.8, "lifetime_ps": 31, "percent_of_heat": 2.4}, {"branch": 1, "at": "q = (0, 1/7, 0)", "equivalent_wavevectors": 2, "frequency_cm-1": 19, "speed_km_per_s": 2.7, "lifetime_ps": 34, "percent_of_heat": 2.3}, {"branch": 3, "at": "q = (1/7, 1/7, 1/9)", "equivalent_wavevectors": 8, "frequency_cm-1": 67, "speed_km_per_s": 4.8, "lifetime_ps": 3.0, "percent_of_heat": 2.2}, {"branch": 1, "at": "q = (0, 0, 1/9)", "equivalent_wavevectors": 2, "frequency_cm-1": 23, "speed_km_per_s": 2.7, "lifetime_ps": 23, "percent_of_heat": 2.0}], "heat_capacity_weighted_anharmonic_linewidth_percent_of_frequency": 6.3, "cubic_forces_at_classical_thermal_displacements_percent_of_harmonic": 22, "four_phonon_percent_of_heat_carrying_phonons_scattering": 9, "tunnelling_percent_of_conductivity": 24}, "structure": {"cell": {"a": 6.561, "b": 6.982, "c": 4.387}, "sites": [["Gd", "4c", 0.1314, 0.25, 0.0647], ["F", "4c", 0.4798, 0.25, 0.9199], ["F", "8d", 0.1653, 0.564, 0.8878]], "relaxed_in": "r²SCAN", "starting_structure": "a calculated one from the Open Quantum Materials Database"}, "ground_state": {"method": "r²SCAN", "program": "dft", "energy_above_hull_meV_per_atom": 0, "magnetic_order": "ferromagnetic", "kind_of_order_is_decided_in_this_method": false}, "notes_on_the_results": {"notes": ["The conductivity would be 7% higher without four-phonon scattering, and unchanged in the relaxation-time approximation.", "Our own correction for the longest sound waves, which phono3py's mesh samples poorly, gives 10% of the conductivity.", "The grains' walls are taken to scatter every phonon. The conductivity in grains includes 0.53 W/(m K) of tunnelling, which was calculated again with the walls' scattering added to the modes' widths. The values by axis within one grain include tunnelling.", "Tunnelling isn't calculated again for the mean values without four-phonon scattering and with one isotope of each element, but is held at 0.53 W/(m K).", "By the fitted force constants, the lowest optical mode at Γ is 88 cm⁻¹, with 94% of its kinetic energy on Gd; and the lowest mode of the waves that double the cell, at q = (0, 1/2, 0), is 63 cm⁻¹, with 82% of its kinetic energy on Gd and 18% on F (12% on F2). A mode can be low because its atoms are heavy, so these shares needn't show which atom is held most loosely.", "At 600 K its phonons are strongly damped. Heat then also shifts their frequencies, which is left out, and can change the value by a third or more.", "A separate calculation of its harmonic spectrum, by frozen waves, found no imaginary mode at its own wavevectors.", "The remaining notes are on the crystal's structure and ground state.", "The magnetic order is undecided, since the lowest states are too close to rank with confidence.", "The gap depends on the order: in r²SCAN and on the same k-points, another state, with opposed spins and no net moment, has a gap that is 0.13 eV wider."]}, "run_times": {"this_property": ["Drawing of randomly displaced supercells: 2 s on 4 vCPUs (AMD EPYC).", "r²SCAN single point, 90 runs (spin-polarised): from 9 s (48 atoms, 2×2×2 k-mesh) to 49 s (80 atoms, 2×2×2 k-mesh) on 16 vCPUs, summing to 37 min.", "PBEsol single point, 2 runs (16 atoms, spin-polarised): 10 s (48 k-points) and 27 s (180 k-points) on 4 vCPUs (AMD EPYC).", "PBEsol relaxation (16 atoms, 48 k-points, spin-polarised, 9 steps): 25 s on 4 vCPUs (AMD EPYC).", "PBEsol single point with band energies, 2 runs (16 atoms, 180 k-points, spin-polarised): 13 s (bands at 25 k-points) and 18 s (bands at 89 k-points) on 16 vCPUs (AMD EPYC).", "PBEsol DFPT permittivity and Born charges with their ground state (16 atoms, 48 k-points, further k-points of its own for the field's response, spin-polarised): 23 s on 16 vCPUs (AMD EPYC).", "phono3py and FourPhonon, phonon Boltzmann transport with three-phonon scattering and randomly sampled four-phonon processes, after a fit of force constants to given forces (16 atoms, 441 three-phonon q-points): 2.9 min on 16 vCPUs (AMD EPYC).", "Together these used 11 vCPU-hours."]}}